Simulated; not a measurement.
{"material": "Fm-3m TaC(100) on P4/mmm SrNb₄O₆(001)", "family": "joints between two conductors", "design": {"substrate": "SrNb4O6", "film": "TaC", "fit": 1}, "method": "One abrupt interface between two stoichiometric slabs in vacuum, at 0 K, with the film strained to the substrate. Indices are on the axes of each space group's standard setting. Each crystal was relaxed beforehand in r²SCAN+rVV10 in VASP. The learned potential PET-MAD ranked its faces and endings, and with D3 chose the arrangement, and but for magnetic metals and some other magnets set the film's thinning and inner displacements and each slab's far face, which DFT holds as they are. r²SCAN+rVV10 in our DFT code (PAW, 480 eV, dipole correction) relaxed up to 6 Å on each side of the interface, and the same atoms of each slab alone, for up to three pairs of endings. The values are those of the pair with the highest work of separation less the cost of its two cuts, which is the potential's less what the bare slabs gain in DFT.", "check_against_measurements": {"summary": "The works were compared with published values for 30 pairs. The 6 pairs of solid elements, whose values rest on estimated surface energies, were 0.27 J/m² off (root mean square), but the 24 of a metal on a carbide, nitride or boride, mostly measured as liquid drops and then raised by 28% (the median by which the solid metals' calculated surface energies exceed their liquids' measured surface tensions), were 1.3 J/m² too high on average, and their differences hardly beat predicting none (1.15 against 1.26 J/m²). The work functions of 41 faces, nearly all of elements, were 0.31 eV off, and 0.11 eV too low on average. Works between other compounds, and the distance, are unchecked. About a fifth of the library was added after this comparison: most of its magnets, ordered alloys and semimetals, every crystal of over 24 atoms, and those with Pr, Nd or a noble gas.", "properties": {"work of separation": {"bar": "missed, with an error in a change of 1.18 J/m², against a bar of 0.45 and 1.44 for predicting no change", "least_change_taken_as_resolved": "1.45 J/m²"}, "contact potential": {"bar": "missed, with an error in a change of 0.41 eV, against a bar of 0.30 and 0.82 for predicting no change", "least_change_taken_as_resolved": "0.45 eV"}}}, "warnings": ["Nothing tests how far the two crystals would react in time, or whether this interface could be grown. Other faces, endings or oxygen contents can give very different values."], "caution": "Some of these results are doubtful; see the notes after them.", "substrate": {"formula": "SrNb4O6", "space_group": "P4/mmm", "lattice_lengths_A": [4.162, 4.162, 16.19], "face": "(001)", "cells_in_the_ending": 1, "outer_planes_before_relaxing": "NbO₂, Nb₂O at 2.2 Å", "on_the_relaxed_bare_face": "each element's outermost atom lies at a depth of 0.0 Å for O, 0.1 Å for Nb and 10.2 Å for Sr", "bare_work_function_eV": 2.96}, "film": {"formula": "TaC", "space_group": "Fm-3m", "lattice_lengths_A": [4.455, 4.455, 4.455], "face": "(100)", "cells_in_the_ending": 1, "outer_planes_before_relaxing": "TaC, TaC at 2.2 Å", "on_the_relaxed_bare_face": "each element's outermost atom lies at a depth of 0.0 Å for C and 0.2 Å for Ta", "note": "The lattice lengths are the unstrained crystal's, and the bare levels the strained film's.", "bare_work_function_eV": 3.69}, "fit": "9 cells of TaC(100) on 5 of SrNb₄O₆(001), with [01-1] along [120], in 86.6 Å² and 218 atoms; the film is strained by −1.5% and −1.5% in the plane and +0.6% along its normal", "values": {"work_of_separation_J_per_m2": 1.11, "shortest_distance_across_A": 2.34, "contact_potential_eV": 0.72}, "standard_errors": {"work_of_separation_J_per_m2": 0.01, "contact_potential_eV": 0.55}, "definitions": {"work_of_separation_J_per_m2": "The energy to part the interface into two relaxed slabs, with the film still strained.", "shortest_distance_across_A": "The shortest distance between an atom of the substrate and one of the film.", "contact_potential_eV": "The film's work function less the substrate's, on the bare faces that join.", "standard_errors": "Rough allowances for tied endings, a field in a slab, charge in r²SCAN's bands or a semimetal's gap on the k-mesh. They aren't statistical, and leave out the method's own error."}, "search": ["the learned potential PET-MAD, with D3's dispersion, relaxed 32 placings of 2 pairs of endings, and has a work of separation of 1.03 J/m² for this one", "SrNb₄O₆ ends, before relaxing and in one cell of its face, in NbO₂, Nb₂O at 2.2 Å", "TaC ends, before relaxing and in one cell of its face, in TaC, TaC at 2.2 Å"], "other_endings": ["in the same DFT with SrNb₄O₆ ending in SrO, NbO₂ at 2.0 Å, which ranks 0.00 J/m² behind: contact potential +1.82 eV and work of separation 1.08 J/m², with a bare work function of 1.87 eV for SrNb₄O₆ and Ta–O nearest across (its joined cell's furthest atom, of O, moved 0.51 Å)", "another pair of endings ties with the first, in this ranking or in the potential's alone, so its values could have come first"], "bonding": "shortest distance across 2.34 Å (C–Nb, the film's atom first); contacts within 1.17 times their covalent radii and 0.7 Å of both atoms' shortest: C–Nb 2.3 per nm² at 2.34–2.79 Å, Ta–O 4.6 per nm² at 2.58–2.70 Å, Ta–Nb 4.6 per nm² at 2.99–3.05 Å", "structure": {"cell_A": [[4.162, 8.324, 0.0], [-8.324, 4.162, 0.0], [0.0, 0.0, 43.2]], "symbols": "Sr O Nb O O O Sr O O Nb Nb Nb O Nb O O O Nb Nb Nb O O Sr O Nb O O O Sr O O Nb Nb Nb O Nb O O O Nb Nb Nb O O Sr O Nb O O O Sr O O Nb Nb Nb O Nb O O O Nb Nb Nb O O Sr O Nb O O O Sr O O Nb Nb Nb O Nb O O O Nb Nb Nb O O Sr O Nb O O O Sr O O Nb Nb Nb O Nb O O O Nb Nb Nb O O Ta C Ta C Ta C Ta C Ta C Ta C Ta C Ta C Ta C Ta C Ta C Ta C Ta C Ta C Ta C Ta C Ta C Ta C Ta C Ta C Ta C Ta C Ta C Ta C Ta C Ta C Ta C Ta C Ta C Ta C Ta C Ta C Ta C Ta C Ta C Ta C Ta C Ta C Ta C Ta C Ta C Ta C Ta C Ta C Ta C Ta C Ta C Ta C Ta C Ta C Ta C Ta C Ta C Ta C", "substrate_atoms": 110, "positions_from_the_learned_potential_A": [[-4.14, 4.17, 7.82], [-2.11, 6.23, 7.47], [-2.08, 6.24, 9.41], [-4.17, 6.24, 9.41], [-2.07, 4.16, 9.41], [-2.09, 6.24, 11.36], [-4.16, 4.17, 11.59], [-4.16, 6.24, 13.3], [-2.08, 4.16, 13.3], [-2.08, 6.24, 13.48], [-4.16, 6.24, 15.43], [-2.08, 4.16, 15.43], [-4.16, 4.16, 15.52], [-2.07, 6.25, 17.57], [-4.16, 6.26, 17.53], [-2.07, 4.16, 17.53], [-4.16, 4.17, 19.54], [-4.14, 6.25, 19.69], [-2.07, 4.15, 19.69], [-2.05, 6.21, 21.73], [-4.12, 6.22, 21.7], [-2.1, 4.13, 21.68], [-4.14, 8.33, 7.82], [-2.11, 10.39, 7.47], [-2.08, 10.4, 9.41], [-4.17, 10.41, 9.41], [-2.07, 8.32, 9.41], [-2.09, 10.4, 11.36], [-4.16, 8.33, 11.59], [-4.16, 10.41, 13.3], [-2.08, 8.32, 13.3], [-2.08, 10.41, 13.48], [-4.16, 10.41, 15.43], [-2.08, 8.32, 15.43], [-4.16, 8.32, 15.52], [-2.1, 10.4, 17.57], [-4.17, 10.4, 17.6], [-2.09, 8.33, 17.55], [-4.16, 8.35, 19.63], [-4.13, 10.42, 19.8], [-2.08, 8.32, 19.76], [-2.09, 10.48, 21.75], [-4.17, 10.55, 21.91], [-2.06, 8.34, 21.75], [-8.3, 4.17, 7.82], [-6.27, 6.23, 7.47], [-6.24, 6.24, 9.41], [-0.0, 2.08, 9.41], [-6.24, 4.16, 9.41], [-6.25, 6.24, 11.36], [-8.32, 4.17, 11.59], [0.0, 2.08, 13.3], [-6.24, 4.16, 13.3], [-6.24, 6.24, 13.48], [0.0, 2.08, 15.43], [-6.24, 4.16, 15.43], [0.0, 0.0, 15.52], [-6.25, 6.26, 17.56], [0.0, 2.09, 17.56], [-6.26, 4.17, 17.53], [4.15, 8.33, 19.62], [-0.0, 2.08, 19.76], [-6.24, 4.15, 19.69], [-6.17, 6.25, 21.76], [0.01, 2.05, 21.75], [-6.19, 4.2, 21.69], [0.02, 4.17, 7.82], [2.05, 6.23, 7.47], [2.08, 6.24, 9.41], [-0.0, 6.24, 9.41], [-6.24, 8.32, 9.41], [2.07, 6.24, 11.36], [0.01, 4.17, 11.59], [0.0, 6.24, 13.3], [2.08, 4.16, 13.3], [2.08, 6.24, 13.48], [0.0, 6.24, 15.43], [2.08, 4.16, 15.43], [0.0, 4.16, 15.52], [2.09, 6.24, 17.55], [0.01, 6.25, 17.58], [2.08, 4.17, 17.6], [0.02, 4.16, 19.62], [-0.03, 6.23, 19.76], [-6.22, 8.3, 19.8], [2.07, 6.24, 21.88], [-0.0, 6.12, 21.85], [-6.11, 8.31, 21.92], [0.02, 8.33, 7.82], [-2.11, 2.06, 7.47], [-2.08, 2.08, 9.41], [-4.17, 2.08, 9.41], [2.09, 8.32, 9.41], [-2.09, 2.07, 11.36], [0.01, 8.33, 11.59], [0.0, 10.41, 13.3], [2.08, 8.32, 13.3], [-2.08, 2.08, 13.48], [0.0, 10.41, 15.43], [2.08, 8.32, 15.43], [0.0, 8.32, 15.52], [-2.07, 2.07, 17.57], [-0.0, 10.4, 17.53], [2.08, 8.32, 17.58], [-0.0, 8.32, 19.6], [-4.15, 2.08, 19.68], [2.07, 8.36, 19.76], [-2.12, 2.06, 21.72], [-4.19, 2.13, 21.68], [1.94, 8.32, 21.84], [-0.81, 7.54, 35.49], [-1.51, 9.62, 35.73], [-2.9, 6.84, 33.35], [-0.82, 7.54, 33.42], [-0.82, 7.54, 31.17], [-0.12, 5.46, 31.17], [-2.89, 6.85, 28.92], [-0.81, 7.54, 28.96], [-0.81, 7.53, 26.75], [-2.91, 6.85, 26.72], [-2.92, 6.86, 24.65], [-0.82, 7.55, 24.4], [-3.59, 1.99, 35.49], [-4.28, 4.07, 35.73], [-1.51, 9.62, 33.35], [-3.59, 1.99, 33.42], [-3.59, 1.99, 31.17], [1.26, 8.23, 31.17], [-1.51, 9.62, 28.92], [-3.59, 1.99, 28.96], [-3.58, 1.98, 26.76], [-1.51, 9.62, 26.72], [-1.48, 9.58, 24.65], [-3.57, 2.0, 24.4], [-2.2, 4.77, 35.49], [-2.89, 6.85, 35.73], [-4.29, 4.07, 33.35], [-2.2, 4.76, 33.42], [-2.2, 4.76, 31.17], [-1.51, 2.68, 31.17], [-4.29, 4.07, 28.9], [-2.21, 4.76, 28.96], [-2.19, 4.78, 26.76], [-4.29, 4.07, 26.7], [-4.28, 4.07, 24.62], [-2.21, 4.79, 24.4], [1.96, 6.15, 35.49], [1.27, 8.23, 35.73], [-0.12, 5.46, 33.35], [1.96, 6.15, 33.42], [1.96, 6.15, 31.17], [-5.67, 8.23, 31.17], [-0.12, 5.46, 28.89], [1.96, 6.15, 28.9], [1.97, 6.15, 26.62], [-0.11, 5.46, 26.66], [-0.14, 5.47, 24.56], [1.96, 6.17, 24.24], [-0.81, 0.6, 35.49], [-1.51, 2.68, 35.73], [1.26, 8.23, 33.35], [-0.82, 0.6, 33.42], [-0.82, 0.6, 31.17], [-4.29, 11.0, 31.17], [1.27, 8.23, 28.89], [-0.82, 0.6, 28.96], [-0.82, 0.59, 26.74], [1.27, 8.23, 26.65], [1.28, 8.27, 24.56], [-0.8, 0.62, 24.4], [0.57, 3.38, 35.49], [-0.12, 5.46, 35.73], [-1.51, 2.68, 33.35], [0.57, 3.37, 33.42], [0.57, 3.37, 31.17], [-7.06, 5.46, 31.17], [-1.51, 2.68, 28.92], [0.57, 3.38, 28.96], [0.58, 3.39, 26.75], [-1.51, 2.69, 26.73], [-1.49, 2.72, 24.66], [0.55, 3.38, 24.41], [-3.59, 8.93, 35.49], [-4.28, 11.01, 35.73], [-5.67, 8.23, 33.35], [-3.59, 8.92, 33.42], [-3.59, 8.92, 31.17], [-2.9, 6.84, 31.17], [-5.67, 8.23, 28.87], [-3.6, 8.93, 28.96], [-3.61, 8.93, 26.74], [-5.68, 8.24, 26.63], [-5.68, 8.22, 24.51], [-3.58, 8.9, 24.4], [-6.36, 3.38, 35.49], [-7.06, 5.46, 35.73], [-4.29, 11.01, 33.35], [-6.37, 3.37, 33.42], [-6.37, 3.37, 31.17], [-1.51, 9.62, 31.17], [-4.28, 11.01, 28.87], [-6.37, 3.38, 28.95], [-6.38, 3.36, 26.73], [-4.29, 11.0, 26.63], [-4.24, 11.0, 24.51], [-6.34, 3.35, 24.35], [-4.98, 6.15, 35.49], [-5.67, 8.23, 35.73], [-7.06, 5.46, 33.35], [-4.98, 6.15, 33.42], [-4.98, 6.15, 31.17], [-4.29, 4.07, 31.17], [-7.06, 5.46, 28.91], [-4.98, 6.15, 28.95], [-5.0, 6.17, 26.73], [-7.06, 5.45, 26.71], [-7.09, 5.44, 24.64], [-5.01, 6.14, 24.34]], "relaxed_positions_A": [[-4.14, 4.17, 7.82], [-2.11, 6.23, 7.47], [-2.08, 6.24, 9.41], [-4.17, 6.24, 9.41], [-2.07, 4.16, 9.41], [-2.09, 6.24, 11.36], [-4.16, 4.17, 11.59], [-4.16, 6.24, 13.3], [-2.08, 4.16, 13.3], [-2.08, 6.24, 13.48], [-4.16, 6.24, 15.43], [-2.08, 4.16, 15.43], [-4.16, 4.16, 15.52], [-2.07, 6.25, 17.56], [-4.16, 6.25, 17.53], [-2.07, 4.16, 17.52], [-4.16, 4.16, 19.54], [-4.16, 6.25, 19.67], [-2.08, 4.15, 19.66], [-2.07, 6.2, 21.7], [-4.12, 6.2, 21.66], [-2.12, 4.13, 21.65], [-4.14, 8.33, 7.82], [-2.11, 10.39, 7.47], [-2.08, 10.4, 9.41], [-4.17, 10.41, 9.41], [-2.07, 8.32, 9.41], [-2.09, 10.4, 11.36], [-4.16, 8.33, 11.59], [-4.16, 10.41, 13.3], [-2.08, 8.32, 13.3], [-2.08, 10.41, 13.48], [-4.16, 10.41, 15.43], [-2.08, 8.32, 15.43], [-4.16, 8.32, 15.52], [-2.1, 10.4, 17.56], [-4.17, 10.41, 17.58], [-2.08, 8.32, 17.55], [-4.16, 8.34, 19.62], [-4.18, 10.42, 19.78], [-2.08, 8.33, 19.74], [-2.1, 10.48, 21.72], [-4.17, 10.56, 21.87], [-2.07, 8.33, 21.72], [-8.3, 4.17, 7.82], [-6.27, 6.23, 7.47], [-6.24, 6.24, 9.41], [-0.0, 2.08, 9.41], [-6.24, 4.16, 9.41], [-6.25, 6.24, 11.36], [-8.32, 4.17, 11.59], [0.0, 2.08, 13.3], [-6.24, 4.16, 13.3], [-6.24, 6.24, 13.48], [0.0, 2.08, 15.43], [-6.24, 4.16, 15.43], [0.0, 0.0, 15.52], [-6.25, 6.26, 17.56], [-0.0, 2.08, 17.55], [-6.25, 4.16, 17.53], [4.14, 8.32, 19.61], [0.0, 2.08, 19.74], [-6.25, 4.16, 19.67], [-6.17, 6.25, 21.72], [-0.0, 2.05, 21.72], [-6.18, 4.2, 21.67], [0.02, 4.17, 7.82], [2.05, 6.23, 7.47], [2.08, 6.24, 9.41], [-0.0, 6.24, 9.41], [-6.24, 8.32, 9.41], [2.07, 6.24, 11.36], [0.01, 4.17, 11.59], [0.0, 6.24, 13.3], [2.08, 4.16, 13.3], [2.08, 6.24, 13.48], [0.0, 6.24, 15.43], [2.08, 4.16, 15.43], [0.0, 4.16, 15.52], [2.08, 6.24, 17.58], [0.01, 6.24, 17.57], [2.08, 4.17, 17.58], [0.02, 4.16, 19.61], [0.0, 6.23, 19.75], [-6.23, 8.33, 19.77], [2.06, 6.23, 21.81], [-0.01, 6.09, 21.82], [-6.11, 8.31, 21.87], [0.02, 8.33, 7.82], [-2.11, 2.06, 7.47], [-2.08, 2.08, 9.41], [-4.17, 2.08, 9.41], [2.09, 8.32, 9.41], [-2.09, 2.07, 11.36], [0.01, 8.33, 11.59], [0.0, 10.41, 13.3], [2.08, 8.32, 13.3], [-2.08, 2.08, 13.48], [0.0, 10.41, 15.43], [2.08, 8.32, 15.43], [0.0, 8.32, 15.52], [-2.08, 2.07, 17.56], [-0.0, 10.4, 17.52], [2.08, 8.32, 17.57], [-0.01, 8.31, 19.6], [-4.17, 2.08, 19.67], [2.06, 8.31, 19.76], [-2.13, 2.06, 21.7], [-4.2, 2.14, 21.66], [1.91, 8.32, 21.83], [-0.8, 7.55, 35.4], [-1.49, 9.63, 35.64], [-2.89, 6.86, 33.26], [-0.8, 7.55, 33.34], [-0.8, 7.55, 31.08], [-0.11, 5.47, 31.08], [-2.89, 6.87, 28.81], [-0.79, 7.54, 28.89], [-0.82, 7.55, 26.67], [-2.9, 6.84, 26.6], [-2.92, 6.86, 24.53], [-0.8, 7.56, 24.35], [-3.58, 2.0, 35.4], [-4.27, 4.08, 35.64], [-1.5, 9.63, 33.26], [-3.58, 2.0, 33.34], [-3.58, 2.0, 31.08], [1.28, 8.24, 31.08], [-1.5, 9.6, 28.81], [-3.58, 2.01, 28.88], [-3.55, 1.96, 26.67], [-1.49, 9.65, 26.61], [-1.46, 9.61, 24.54], [-3.55, 2.01, 24.32], [-2.19, 4.78, 35.4], [-2.88, 6.86, 35.64], [-4.27, 4.08, 33.26], [-2.19, 4.77, 33.34], [-2.19, 4.77, 31.08], [-1.5, 2.69, 31.08], [-4.27, 4.08, 28.81], [-2.2, 4.77, 28.88], [-2.16, 4.8, 26.67], [-4.27, 4.08, 26.6], [-4.27, 4.08, 24.54], [-2.2, 4.8, 24.31], [1.97, 6.16, 35.4], [1.28, 8.24, 35.64], [-0.11, 5.47, 33.26], [1.97, 6.16, 33.34], [1.97, 6.16, 31.08], [-5.66, 8.24, 31.08], [-0.13, 5.48, 28.8], [1.97, 6.16, 28.84], [1.98, 6.17, 26.63], [-0.09, 5.47, 26.56], [-0.13, 5.49, 24.45], [1.98, 6.17, 24.15], [-0.8, 0.62, 35.4], [-1.49, 2.7, 35.64], [1.28, 8.24, 33.26], [-0.8, 0.61, 33.34], [-0.8, 0.61, 31.08], [-4.27, 11.02, 31.08], [1.28, 8.26, 28.8], [-0.81, 0.6, 28.89], [-0.79, 0.62, 26.67], [1.28, 8.23, 26.56], [1.3, 8.28, 24.45], [-0.79, 0.61, 24.36], [0.59, 3.39, 35.4], [-0.11, 5.47, 35.64], [-1.5, 2.69, 33.26], [0.58, 3.39, 33.34], [0.58, 3.39, 31.08], [-7.05, 5.47, 31.08], [-1.48, 2.69, 28.82], [0.59, 3.4, 28.89], [0.58, 3.37, 26.67], [-1.51, 2.7, 26.61], [-1.49, 2.73, 24.54], [0.57, 3.4, 24.36], [-3.58, 8.94, 35.4], [-4.27, 11.02, 35.64], [-5.66, 8.24, 33.26], [-3.58, 8.94, 33.34], [-3.58, 8.94, 31.08], [-2.89, 6.85, 31.08], [-5.66, 8.22, 28.8], [-3.59, 8.94, 28.88], [-3.57, 8.93, 26.67], [-5.67, 8.26, 26.56], [-5.68, 8.22, 24.43], [-3.58, 8.92, 24.36], [-6.35, 3.39, 35.4], [-7.04, 5.47, 35.64], [-4.27, 11.02, 33.26], [-6.35, 3.39, 33.34], [-6.35, 3.39, 31.08], [-1.5, 9.63, 31.08], [-4.26, 11.02, 28.8], [-6.34, 3.39, 28.87], [-6.4, 3.37, 26.66], [-4.28, 11.01, 26.55], [-4.24, 11.0, 24.42], [-6.34, 3.35, 24.27], [-4.96, 6.16, 35.4], [-5.66, 8.24, 35.64], [-7.05, 5.47, 33.26], [-4.97, 6.16, 33.34], [-4.97, 6.16, 31.08], [-4.27, 4.08, 31.08], [-7.07, 5.47, 28.81], [-4.97, 6.15, 28.87], [-4.99, 6.2, 26.66], [-7.03, 5.46, 26.6], [-7.07, 5.44, 24.52], [-5.0, 6.15, 24.26]], "largest_force_eV_per_A": 0.129}, "notes_on_the_results": {"warnings": ["Relaxation hadn't settled in the joined cell (0.13 eV/Å)."]}, "run_times": ["structure search with the learned potential PET-MAD and D3 (218 atoms): 365 s on 16 vCPUs (Intel Xeon).", "r²SCAN+rVV10 relaxation of a slab in our DFT code, 2 runs (108 to 218 atoms): 94 to 1,561 s each on 16 vCPUs (Intel Xeon).", "r²SCAN+rVV10 single point of a slab in our DFT code, 2 runs (218 atoms): 225 to 267 s each on 60 vCPUs (AMD EPYC).", "r²SCAN+rVV10 relaxation of a slab in our DFT code, 5 runs (110 to 218 atoms): 202 to 4,667 s each on 16 vCPUs (AMD EPYC, Intel Xeon).", "r²SCAN+rVV10 single point of a slab in our DFT code (110 atoms): 553 s on 16 vCPUs (AMD EPYC).", "r²SCAN+rVV10 single point of a slab in our DFT code, 2 runs (108 to 110 atoms): 47 to 143 s each on 16 vCPUs (AMD EPYC, Intel Xeon)."]}